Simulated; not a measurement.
{"formula": "K2Ti6O13", "space_group": "C2/m", "property": "relaxed structure and ground state", "method": {"name": "rev-vdW-DF2", "program": "VASP 6.6.1", "in_general": "The crystal is relaxed with density functional theory in VASP, a plane-wave PAW code, using rev-vdW-DF2, a nonlocal van der Waals functional, with spin. DFT starts from a learned potential's guess (PET-MAD or PET-OMat) where that lies near the starting structure, and from the starting structure too where the guess goes far. A few collinear magnetic orders are tried wherever a moment survives, and the relaxation keeps the starting symmetry unless such an order lowers it. All this is at 0 K, for perfectly ordered crystals, without zero-point energy, spin–orbit coupling or a Hubbard U. VASP gives the energies, forces and stresses, and our own optimiser moves the atoms and the cell, with the stress corrected for the finite cutoff."}, "values": {"volume_Å3_per_atom": 12.75, "density_g_per_cm3": 3.56, "formation_energy_eV_per_atom": -3.108, "band_gap_eV": 2.86, "least_direct_gap_eV": 2.95, "magnetic_order": "none"}, "structure": {"cell": {"a": 15.62, "b": 3.796, "c": 9.16, "beta": 99.73}, "sites": [["K", "4i", 0.4545, 0, 0.2449], ["Ti", "4i", 0.1147, 0, 0.0969], ["Ti", "4i", 0.1705, 0, 0.4378], ["Ti", "4i", 0.2319, 0, 0.7754], ["O", "2a", 0, 0, 0], ["O", "4i", 0.0771, 0, 0.2914], ["O", "4i", 0.1337, 0, 0.6163], ["O", "4i", 0.1674, 0, 0.9163], ["O", "4i", 0.2393, 0, 0.2415], ["O", "4i", 0.2968, 0, 0.5715], ["O", "4i", 0.3585, 0, 0.8865]], "relaxed_in": "rev-vdW-DF2", "starting_structure": "a measured one from the Crystallography Open Database", "before_relaxation": {"space_group": "C2/m", "cell": {"a": 15.582, "b": 3.82, "c": 9.112, "beta": 99.76}, "sites": [["K", "4i", 0.454, 0, 0.2474], ["Ti", "4i", 0.1142, 0, 0.098], ["Ti", "4i", 0.1716, 0, 0.4386], ["Ti", "4i", 0.2325, 0, 0.7762], ["O", "2a", 0, 0, 0], ["O", "4i", 0.0764, 0, 0.291], ["O", "4i", 0.133, 0, 0.616], ["O", "4i", 0.1677, 0, 0.917], ["O", "4i", 0.237, 0, 0.237], ["O", "4i", 0.2964, 0, 0.572], ["O", "4i", 0.3591, 0, 0.891]]}}, "measured": ["Measured at an unlisted temperature: a = 15.582 Å, b = 3.820 Å, c = 9.112 Å and β = 99.76° (Cid-Dresdner and Buerger, Zeitschrift für Kristallographie 117, 411, 1962; COD 9008090). The relaxed volume is 0.1% larger. In the measured cell, the relaxed fractional coordinates put every atom within 0.05 Å of its measured place."], "notes_on_the_results": {"notes": ["Relaxed K₂Ti₆O₁₃: space group C2/m, 21 atoms in the primitive cell, 12.75 Å³ per atom, 3.56 g/cm³", "Neighbours: K has 8 O at 2.68 to 3.11 Å [3 more O at 3.34 to 3.37 Å]. Ti1, Ti2 and Ti3 have 6 O at 1.77 to 2.27 Å [TiO₆ octahedron, uneven bonds, angles 78 to 109°]. O1 has 2 Ti at 1.86 Å (180° apart) and 4 K at 3.11 Å. O2 and O3 have 2 Ti at 1.81 to 1.97 Å (110° apart) and 2 K at 2.68 to 2.78 Å. O4 has 2 Ti at 1.77 and 1.97 Å (170° apart) and 2 K at 2.91 Å. O5 and O6 have 4 Ti at 1.96 to 2.27 Å. O7 has 3 Ti (2 at 1.94 and 1 at 2.06 Å). The shortest Ti–Ti distance is 3.08 Å, K–Ti 3.45 Å and K–K 3.80 Å.", "Formation energy: −3.108 eV per atom, from bcc K (space group Im-3m), ω-Ti (space group P6/mmm; rev-vdW-DF2 puts this form 11 meV per atom lower than hcp Ti) and O₂ molecules.", "Magnetism: no moments survive from a start with parallel spins.", "Band gap (rev-vdW-DF2): 2.86 eV, indirect, from the zone-boundary point k = (0.5, 0.5, −0.5) to Γ. The least direct gap is 2.95 eV, at a point near k = (0.92, 0.36, 0). Here k is in the reciprocal axes of the conventional cell."]}, "run_times": {"this_calculation": ["VASP, rev-vdW-DF2 single point, 2 runs (21 atoms): 77 s (25 k-points, spin-polarised, light settings) and 2.2 min (80 k-points) on 32 vCPUs (Intel Xeon).", "The learned potential PET-OMat, finite-difference Hessian to precondition DFT's relaxation (21 atoms): 9 s on 4 vCPUs (Intel Xeon).", "VASP, rev-vdW-DF2 relaxation (21 atoms, 25 k-points, 3 steps): 2.8 min on 32 vCPUs (Intel Xeon).", "VASP, rev-vdW-DF2 single point with band energies (21 atoms, 36 k-points, bands at 133 k-points): 5.8 min on 32 vCPUs (Intel Xeon).", "Together these used 6.4 vCPU-hours."]}}